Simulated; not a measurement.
{"series": "A free film of a compound in the phase polar orthorhombic (Pca2₁) with (011) faces, 8 layers of cations thick, at its crystal's own lattice, with 1 × (F⁻ added on the polarisation's positive face and H⁺ added on its negative one) in the cell", "what_changes": "the compound", "about": "These values are gathered from the members' own records, and the series may have further members that aren't given here. A pair of members is compared in the methods that have both. The methods disagree on it if two put it in opposite orders, each by more than any stated margin, and it's otherwise too close to tell if one is within that margin. Signs are counted likewise. A percentage is null where the mean size is within the margin. Agreement between methods doesn't show that they're right.", "quantities": [{"quantity": "the mean surface energy of its two faces, against free HF at 0 K, in J/m²", "methods_and_checks": ["Single points, in VASP unless another code is named, on r²SCAN+rVV10 structures that the learned potential PET-MAD searched, at 0 K with static nuclei. One-shot HSE06 is HSE06's energy and levels on r²SCAN+rVV10's orbitals, without self-consistency. It hasn't been checked against measurements. A search with twice the effort, from another seed, found a lower form, by over 0.02 J/m², in 3 of 34 films with an ending or moved ions that keep their phase. The largest gain was 0.09 J/m², or 8% of their mean surface energy. The records give the forms so found, but a film with no such start may have missed as much."], "members": [{"member": "HfO2", "note": "The bare film that its change counts from is only metastable, 0.36 J/m² over one that has left the phase, in r²SCAN+rVV10.", "r²SCAN+rVV10": 1.35, "r²SCAN": 1.113, "PBEsol": 1.027, "LDA": 1.195, "one-shot HSE06": 1.006, "HSE06": 1.001}, {"member": "ZrO2", "note": "The bare film that its change counts from is only metastable, 0.37 J/m² over one that has left the phase, in r²SCAN+rVV10.", "r²SCAN+rVV10": 1.213, "r²SCAN": 0.996, "PBEsol": 0.927, "LDA": 1.095, "one-shot HSE06": 0.92, "HSE06": 0.918}, {"member": "Hf0.5Zr0.5O2", "note": "The bare film that its change counts from is only metastable, 0.35 J/m² over one that has left the phase, in r²SCAN+rVV10.", "r²SCAN+rVV10": 1.27, "r²SCAN": 1.043, "PBEsol": 0.967, "LDA": 1.134, "one-shot HSE06": 0.954, "HSE06": 0.951}], "agreement": {"margin": 0.02, "all methods": {"on_each_member's_sign": {"agree": 3, "disagree": 0}, "on_each_pair's_order": {"agree": 3, "disagree": 0}}, "r²SCAN against r²SCAN+rVV10": {"on_each_member's_sign": {"agree": 3, "disagree": 0}, "on_each_pair's_order": {"agree": 3, "disagree": 0}, "mean_difference": -0.227, "mean_absolute_difference_as_percent_of_the_mean_size": 17.8, "mean_absolute_difference_in_changes_between_members_as_percent_of_their_mean_size": 14.6}, "PBEsol against r²SCAN+rVV10": {"on_each_member's_sign": {"agree": 3, "disagree": 0}, "on_each_pair's_order": {"agree": 3, "disagree": 0}, "mean_difference": -0.304, "mean_absolute_difference_as_percent_of_the_mean_size": 23.8, "mean_absolute_difference_in_changes_between_members_as_percent_of_their_mean_size": 27.0}, "LDA against r²SCAN+rVV10": {"on_each_member's_sign": {"agree": 3, "disagree": 0}, "on_each_pair's_order": {"agree": 3, "disagree": 0}, "mean_difference": -0.136, "mean_absolute_difference_as_percent_of_the_mean_size": 10.7, "mean_absolute_difference_in_changes_between_members_as_percent_of_their_mean_size": 27.0}, "one-shot HSE06 against r²SCAN+rVV10": {"on_each_member's_sign": {"agree": 3, "disagree": 0}, "on_each_pair's_order": {"agree": 3, "disagree": 0}, "mean_difference": -0.318, "mean_absolute_difference_as_percent_of_the_mean_size": 24.9, "mean_absolute_difference_in_changes_between_members_as_percent_of_their_mean_size": 37.2}, "HSE06 against r²SCAN+rVV10": {"on_each_member's_sign": {"agree": 3, "disagree": 0}, "on_each_pair's_order": {"agree": 3, "disagree": 0}, "mean_difference": -0.321, "mean_absolute_difference_as_percent_of_the_mean_size": 25.1, "mean_absolute_difference_in_changes_between_members_as_percent_of_their_mean_size": 39.4}}}, {"quantity": "the film's energy over the compound's usual crystal, against free HF at 0 K, in meV per cation", "methods_and_checks": ["Single points, in VASP unless another code is named, on r²SCAN+rVV10 structures that the learned potential PET-MAD searched, at 0 K with static nuclei. One-shot HSE06 is HSE06's energy and levels on r²SCAN+rVV10's orbitals, without self-consistency. It hasn't been checked against measurements. A search with twice the effort, from another seed, found a lower form, by over 0.02 J/m², in 3 of 34 films with an ending or moved ions that keep their phase. The largest gain was 0.09 J/m², or 8% of their mean surface energy. The records give the forms so found, but a film with no such start may have missed as much."], "members": [{"member": "HfO2", "note": "The bare film that its change counts from is only metastable, 0.36 J/m² over one that has left the phase, in r²SCAN+rVV10.", "r²SCAN+rVV10": 435.9, "r²SCAN": 384.0, "PBEsol": 357.4, "LDA": 394.8, "one-shot HSE06": 363.4, "HSE06": 362.5}, {"member": "ZrO2", "note": "The bare film that its change counts from is only metastable, 0.37 J/m² over one that has left the phase, in r²SCAN+rVV10.", "r²SCAN+rVV10": 392.9, "r²SCAN": 343.9, "PBEsol": 325.9, "LDA": 363.4, "one-shot HSE06": 334.0, "HSE06": 333.6}, {"member": "Hf0.5Zr0.5O2", "note": "The bare film that its change counts from is only metastable, 0.35 J/m² over one that has left the phase, in r²SCAN+rVV10.", "r²SCAN+rVV10": 410.1, "r²SCAN": 359.7, "PBEsol": 338.0, "LDA": 374.8, "one-shot HSE06": 345.2, "HSE06": 344.7}], "agreement": {"margin": 3.0, "all methods": {"on_each_member's_sign": {"agree": 3, "disagree": 0}, "on_each_pair's_order": {"agree": 3, "disagree": 0}}, "r²SCAN against r²SCAN+rVV10": {"on_each_member's_sign": {"agree": 3, "disagree": 0}, "on_each_pair's_order": {"agree": 3, "disagree": 0}, "mean_difference": -50.4, "mean_absolute_difference_as_percent_of_the_mean_size": 12.2, "mean_absolute_difference_in_changes_between_members_as_percent_of_their_mean_size": 6.7}, "PBEsol against r²SCAN+rVV10": {"on_each_member's_sign": {"agree": 3, "disagree": 0}, "on_each_pair's_order": {"agree": 3, "disagree": 0}, "mean_difference": -72.5, "mean_absolute_difference_as_percent_of_the_mean_size": 17.6, "mean_absolute_difference_in_changes_between_members_as_percent_of_their_mean_size": 26.7}, "LDA against r²SCAN+rVV10": {"on_each_member's_sign": {"agree": 3, "disagree": 0}, "on_each_pair's_order": {"agree": 3, "disagree": 0}, "mean_difference": -35.3, "mean_absolute_difference_as_percent_of_the_mean_size": 8.5, "mean_absolute_difference_in_changes_between_members_as_percent_of_their_mean_size": 27.0}, "one-shot HSE06 against r²SCAN+rVV10": {"on_each_member's_sign": {"agree": 3, "disagree": 0}, "on_each_pair's_order": {"agree": 3, "disagree": 0}, "mean_difference": -65.4, "mean_absolute_difference_as_percent_of_the_mean_size": 15.8, "mean_absolute_difference_in_changes_between_members_as_percent_of_their_mean_size": 31.6}, "HSE06 against r²SCAN+rVV10": {"on_each_member's_sign": {"agree": 3, "disagree": 0}, "on_each_pair's_order": {"agree": 3, "disagree": 0}, "mean_difference": -66.0, "mean_absolute_difference_as_percent_of_the_mean_size": 16.0, "mean_absolute_difference_in_changes_between_members_as_percent_of_their_mean_size": 32.8}}}, {"quantity": "the film's gap, in eV", "methods_and_checks": ["Single points, in VASP unless another code is named, on r²SCAN+rVV10 structures that the learned potential PET-MAD searched, at 0 K with static nuclei. One-shot HSE06 is HSE06's energy and levels on r²SCAN+rVV10's orbitals, without self-consistency. The crystals' ionisation energies in HSE06, one-shot or self-consistent, against 9 from photoemission on oxides and GaN: 7% off on average (our mark is 10%), and 3 are too large in size; the changes between them are 71% off (mark 50%), and 24 of 27 go the right way. This missed our marks. A search with twice the effort, from another seed, found a lower form, by over 0.02 J/m², in 3 of 34 films with an ending or moved ions that keep their phase. The largest gain was 0.09 J/m², or 8% of their mean surface energy. The records give the forms so found, but a film with no such start may have missed as much. With hydrogen on the faces, the levels depend on which of several nearly tied arrangements is lowest. In 33 of our first 94 watered films with several forms, those within 0.1 eV of each other differed by over 0.5 eV in the vacuum's step, and by up to 1.9 eV, or 30% of an ionisation energy. One-shot gaps are wider than self-consistent ones by 10% in TiO2, 32% in CeO2, and within 5% of them in our other compounds that had both."], "members": [{"member": "HfO2", "note": "The bare film that its change counts from is only metastable, 0.36 J/m² over one that has left the phase, in r²SCAN+rVV10.", "r²SCAN+rVV10": 4.09, "one-shot HSE06": 5.18, "HSE06": 4.94}, {"member": "ZrO2", "note": "The bare film that its change counts from is only metastable, 0.37 J/m² over one that has left the phase, in r²SCAN+rVV10.", "r²SCAN+rVV10": 3.83, "one-shot HSE06": 5.01, "HSE06": 4.8}, {"member": "Hf0.5Zr0.5O2", "note": "The bare film that its change counts from is only metastable, 0.35 J/m² over one that has left the phase, in r²SCAN+rVV10.", "r²SCAN+rVV10": 4.0, "one-shot HSE06": 5.18, "HSE06": 4.96}], "agreement": {"margin": 0.05, "all methods": {"on_each_member's_sign": {"agree": 3, "disagree": 0}, "on_each_pair's_order": {"agree": 2, "disagree": 0, "too_close_to_tell": 1}}, "one-shot HSE06 against r²SCAN+rVV10": {"on_each_member's_sign": {"agree": 3, "disagree": 0}, "on_each_pair's_order": {"agree": 2, "disagree": 0, "too_close_to_tell": 1}, "mean_difference": 1.15, "mean_absolute_difference_as_percent_of_the_mean_size": 28.9, "mean_absolute_difference_in_changes_between_members_as_percent_of_their_mean_size": 34.6}, "HSE06 against r²SCAN+rVV10": {"on_each_member's_sign": {"agree": 3, "disagree": 0}, "on_each_pair's_order": {"agree": 2, "disagree": 0, "too_close_to_tell": 1}, "mean_difference": 0.927, "mean_absolute_difference_as_percent_of_the_mean_size": 23.3, "mean_absolute_difference_in_changes_between_members_as_percent_of_their_mean_size": 46.2}}}, {"quantity": "the crystal's ionisation energy through the film's faces, as their mean, in eV", "methods_and_checks": ["Single points, in VASP unless another code is named, on r²SCAN+rVV10 structures that the learned potential PET-MAD searched, at 0 K with static nuclei. One-shot HSE06 is HSE06's energy and levels on r²SCAN+rVV10's orbitals, without self-consistency. The crystals' ionisation energies in HSE06, one-shot or self-consistent, against 9 from photoemission on oxides and GaN: 7% off on average (our mark is 10%), and 3 are too large in size; the changes between them are 71% off (mark 50%), and 24 of 27 go the right way. This missed our marks. A search with twice the effort, from another seed, found a lower form, by over 0.02 J/m², in 3 of 34 films with an ending or moved ions that keep their phase. The largest gain was 0.09 J/m², or 8% of their mean surface energy. The records give the forms so found, but a film with no such start may have missed as much. With hydrogen on the faces, the levels depend on which of several nearly tied arrangements is lowest. In 33 of our first 94 watered films with several forms, those within 0.1 eV of each other differed by over 0.5 eV in the vacuum's step, and by up to 1.9 eV, or 30% of an ionisation energy. One-shot gaps are wider than self-consistent ones by 10% in TiO2, 32% in CeO2, and within 5% of them in our other compounds that had both."], "members": [{"member": "HfO2", "note": "The bare film that its change counts from is only metastable, 0.36 J/m² over one that has left the phase, in r²SCAN+rVV10.", "r²SCAN+rVV10": 7.46, "one-shot HSE06": 8.21, "HSE06": 8.21}, {"member": "ZrO2", "note": "The bare film that its change counts from is only metastable, 0.37 J/m² over one that has left the phase, in r²SCAN+rVV10.", "r²SCAN+rVV10": 7.3, "one-shot HSE06": 8.05, "HSE06": 8.05}, {"member": "Hf0.5Zr0.5O2", "note": "The bare film that its change counts from is only metastable, 0.35 J/m² over one that has left the phase, in r²SCAN+rVV10.", "r²SCAN+rVV10": 7.38, "one-shot HSE06": 8.13, "HSE06": 8.13}], "agreement": {"margin": 0.05, "all methods": {"on_each_member's_sign": {"agree": 3, "disagree": 0}, "on_each_pair's_order": {"agree": 3, "disagree": 0}}, "one-shot HSE06 against r²SCAN+rVV10": {"on_each_member's_sign": {"agree": 3, "disagree": 0}, "on_each_pair's_order": {"agree": 3, "disagree": 0}, "mean_difference": 0.75, "mean_absolute_difference_as_percent_of_the_mean_size": 10.2, "mean_absolute_difference_in_changes_between_members_as_percent_of_their_mean_size": 0.0}, "HSE06 against r²SCAN+rVV10": {"on_each_member's_sign": {"agree": 3, "disagree": 0}, "on_each_pair's_order": {"agree": 3, "disagree": 0}, "mean_difference": 0.75, "mean_absolute_difference_as_percent_of_the_mean_size": 10.2, "mean_absolute_difference_in_changes_between_members_as_percent_of_their_mean_size": 0.0}}}, {"quantity": "the energy of the change from the bare film, against free HF at 0 K, in eV for each pair of charges", "methods_and_checks": ["Single points, in VASP unless another code is named, on r²SCAN+rVV10 structures that the learned potential PET-MAD searched, at 0 K with static nuclei. One-shot HSE06 is HSE06's energy and levels on r²SCAN+rVV10's orbitals, without self-consistency. It hasn't been checked against measurements. A search with twice the effort, from another seed, found a lower form, by over 0.02 J/m², in 3 of 34 films with an ending or moved ions that keep their phase. The largest gain was 0.09 J/m², or 8% of their mean surface energy. The records give the forms so found, but a film with no such start may have missed as much."], "members": [{"member": "HfO2", "note": "The bare film that its change counts from is only metastable, 0.36 J/m² over one that has left the phase, in r²SCAN+rVV10.", "r²SCAN+rVV10": -3.737, "r²SCAN": -3.595, "PBEsol": -3.368, "LDA": -3.638, "one-shot HSE06": -3.359, "HSE06": -3.349}, {"member": "ZrO2", "note": "The bare film that its change counts from is only metastable, 0.37 J/m² over one that has left the phase, in r²SCAN+rVV10.", "r²SCAN+rVV10": -3.418, "r²SCAN": -3.279, "PBEsol": -3.053, "LDA": -3.337, "one-shot HSE06": -3.056, "HSE06": -3.059}, {"member": "Hf0.5Zr0.5O2", "note": "The bare film that its change counts from is only metastable, 0.35 J/m² over one that has left the phase, in r²SCAN+rVV10.", "r²SCAN+rVV10": -3.578, "r²SCAN": -3.434, "PBEsol": -3.206, "LDA": -3.482, "one-shot HSE06": -3.187, "HSE06": -3.18}], "agreement": {"margin": 0.03, "all methods": {"on_each_member's_sign": {"agree": 3, "disagree": 0}, "on_each_pair's_order": {"agree": 3, "disagree": 0}}, "r²SCAN against r²SCAN+rVV10": {"on_each_member's_sign": {"agree": 3, "disagree": 0}, "on_each_pair's_order": {"agree": 3, "disagree": 0}, "mean_difference": 0.142, "mean_absolute_difference_as_percent_of_the_mean_size": 4.0, "mean_absolute_difference_in_changes_between_members_as_percent_of_their_mean_size": 1.6}, "PBEsol against r²SCAN+rVV10": {"on_each_member's_sign": {"agree": 3, "disagree": 0}, "on_each_pair's_order": {"agree": 3, "disagree": 0}, "mean_difference": 0.369, "mean_absolute_difference_as_percent_of_the_mean_size": 10.3, "mean_absolute_difference_in_changes_between_members_as_percent_of_their_mean_size": 2.2}, "LDA against r²SCAN+rVV10": {"on_each_member's_sign": {"agree": 3, "disagree": 0}, "on_each_pair's_order": {"agree": 3, "disagree": 0}, "mean_difference": 0.092, "mean_absolute_difference_as_percent_of_the_mean_size": 2.6, "mean_absolute_difference_in_changes_between_members_as_percent_of_their_mean_size": 5.6}, "one-shot HSE06 against r²SCAN+rVV10": {"on_each_member's_sign": {"agree": 3, "disagree": 0}, "on_each_pair's_order": {"agree": 3, "disagree": 0}, "mean_difference": 0.377, "mean_absolute_difference_as_percent_of_the_mean_size": 10.5, "mean_absolute_difference_in_changes_between_members_as_percent_of_their_mean_size": 9.1}, "HSE06 against r²SCAN+rVV10": {"on_each_member's_sign": {"agree": 3, "disagree": 0}, "on_each_pair's_order": {"agree": 3, "disagree": 0}, "mean_difference": 0.382, "mean_absolute_difference_as_percent_of_the_mean_size": 10.7, "mean_absolute_difference_in_changes_between_members_as_percent_of_their_mean_size": 12.2}}}, {"quantity": "the mean surface stress, in N/m", "methods_and_checks": ["Single points, in VASP unless another code is named, on r²SCAN+rVV10 structures that the learned potential PET-MAD searched, at 0 K with static nuclei. One-shot HSE06 is HSE06's energy and levels on r²SCAN+rVV10's orbitals, without self-consistency. It hasn't been checked against measurements. A search with twice the effort, from another seed, found a lower form, by over 0.02 J/m², in 3 of 34 films with an ending or moved ions that keep their phase. The largest gain was 0.09 J/m², or 8% of their mean surface energy. The records give the forms so found, but a film with no such start may have missed as much."], "members": [{"member": "HfO2", "note": "The bare film that its change counts from is only metastable, 0.36 J/m² over one that has left the phase, in r²SCAN+rVV10.", "r²SCAN+rVV10": 1.89}, {"member": "ZrO2", "note": "The bare film that its change counts from is only metastable, 0.37 J/m² over one that has left the phase, in r²SCAN+rVV10.", "r²SCAN+rVV10": 1.78}, {"member": "Hf0.5Zr0.5O2", "note": "The bare film that its change counts from is only metastable, 0.35 J/m² over one that has left the phase, in r²SCAN+rVV10.", "r²SCAN+rVV10": 1.75}]}, {"quantity": "the vacuum's level beside the polarisation's negative face, over that beside its positive one, in eV", "methods_and_checks": ["Single points, in VASP unless another code is named, on r²SCAN+rVV10 structures that the learned potential PET-MAD searched, at 0 K with static nuclei. One-shot HSE06 is HSE06's energy and levels on r²SCAN+rVV10's orbitals, without self-consistency. It hasn't been checked against measurements. A search with twice the effort, from another seed, found a lower form, by over 0.02 J/m², in 3 of 34 films with an ending or moved ions that keep their phase. The largest gain was 0.09 J/m², or 8% of their mean surface energy. The records give the forms so found, but a film with no such start may have missed as much. With hydrogen on the faces, the levels depend on which of several nearly tied arrangements is lowest. In 33 of our first 94 watered films with several forms, those within 0.1 eV of each other differed by over 0.5 eV in the vacuum's step, and by up to 1.9 eV, or 30% of an ionisation energy."], "members": [{"member": "HfO2", "note": "The bare film that its change counts from is only metastable, 0.36 J/m² over one that has left the phase, in r²SCAN+rVV10.", "r²SCAN+rVV10": -2.55, "r²SCAN": -2.56, "PBEsol": -2.39, "LDA": -2.38}, {"member": "ZrO2", "note": "The bare film that its change counts from is only metastable, 0.37 J/m² over one that has left the phase, in r²SCAN+rVV10.", "r²SCAN+rVV10": -2.37, "r²SCAN": -2.39, "PBEsol": -2.23, "LDA": -2.23}, {"member": "Hf0.5Zr0.5O2", "note": "The bare film that its change counts from is only metastable, 0.35 J/m² over one that has left the phase, in r²SCAN+rVV10.", "r²SCAN+rVV10": -2.48, "r²SCAN": -2.49, "PBEsol": -2.33, "LDA": -2.32}], "agreement": {"margin": 0.05, "all methods": {"on_each_member's_sign": {"agree": 3, "disagree": 0}, "on_each_pair's_order": {"agree": 3, "disagree": 0}}, "r²SCAN against r²SCAN+rVV10": {"on_each_member's_sign": {"agree": 3, "disagree": 0}, "on_each_pair's_order": {"agree": 3, "disagree": 0}, "mean_difference": -0.0133, "mean_absolute_difference_as_percent_of_the_mean_size": 0.5, "mean_absolute_difference_in_changes_between_members_as_percent_of_their_mean_size": 5.6}, "PBEsol against r²SCAN+rVV10": {"on_each_member's_sign": {"agree": 3, "disagree": 0}, "on_each_pair's_order": {"agree": 3, "disagree": 0}, "mean_difference": 0.15, "mean_absolute_difference_as_percent_of_the_mean_size": 6.1, "mean_absolute_difference_in_changes_between_members_as_percent_of_their_mean_size": 11.1}, "LDA against r²SCAN+rVV10": {"on_each_member's_sign": {"agree": 3, "disagree": 0}, "on_each_pair's_order": {"agree": 3, "disagree": 0}, "mean_difference": 0.157, "mean_absolute_difference_as_percent_of_the_mean_size": 6.4, "mean_absolute_difference_in_changes_between_members_as_percent_of_their_mean_size": 16.7}}}, {"quantity": "the polar shift in the film's middle, as a percentage of the crystal's", "methods_and_checks": ["Single points, in VASP unless another code is named, on r²SCAN+rVV10 structures that the learned potential PET-MAD searched, at 0 K with static nuclei. One-shot HSE06 is HSE06's energy and levels on r²SCAN+rVV10's orbitals, without self-consistency. It hasn't been checked against measurements. A search with twice the effort, from another seed, found a lower form, by over 0.02 J/m², in 3 of 34 films with an ending or moved ions that keep their phase. The largest gain was 0.09 J/m², or 8% of their mean surface energy. The records give the forms so found, but a film with no such start may have missed as much. With hydrogen on the faces, the levels depend on which of several nearly tied arrangements is lowest. In 33 of our first 94 watered films with several forms, those within 0.1 eV of each other differed by over 0.5 eV in the vacuum's step, and by up to 1.9 eV, or 30% of an ionisation energy."], "members": [{"member": "HfO2", "note": "The bare film that its change counts from is only metastable, 0.36 J/m² over one that has left the phase, in r²SCAN+rVV10.", "r²SCAN+rVV10": 105.0}, {"member": "ZrO2", "note": "The bare film that its change counts from is only metastable, 0.37 J/m² over one that has left the phase, in r²SCAN+rVV10.", "r²SCAN+rVV10": 106.0}, {"member": "Hf0.5Zr0.5O2", "note": "The bare film that its change counts from is only metastable, 0.35 J/m² over one that has left the phase, in r²SCAN+rVV10.", "r²SCAN+rVV10": 104.0}]}]}